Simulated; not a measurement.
{"material": "amorphous B₆₀Si₄₀ oxide", "family": "silicate glasses and oxynitrides", "design": {"base": "B", "second": "Si", "second_percent": 40, "third": null, "third_percent": 0, "fourth": null, "fourth_percent": 0, "nitrogen": 0}, "nominal_atomic_percent": {"B": 22.22, "O": 62.96, "Si": 14.81}, "method": "One cell of this glass, which learned potentials quenched from the melt and DFT then relaxed. One cell's values scatter about the glass's. Springs kept the hot anions from pairing. So fast a quench leaves more disorder than a real glass has, and the composition may really crystallise or unmix. VASP then calculated the cells in r²SCAN+rVV10 at one k-point, without spin. A cell counts as relaxed if no force is over 0.15 eV/Å. A learned potential proposes how the ions follow a strain or a field, and directions in which it slides are pinned. That can leave one cell's modulus a fifth too high. The moduli are Voigt's averages, an upper bound. Neighbours are counted within 1.32 times the cation's usual distance to its three nearest anions, and their means are over the cations. The mean bond length averages each kind of bond's median. The formation energy is from the elements' crystals and molecules, whose runs had their own cutoff and k-meshes, with no correction. The electrons' responses are plain r²SCAN's. The spectrum is of independent electrons on a finer mesh, with the empty bands raised by HSE06's shift. Tauc's line is fitted where α is 30,000 to 200,000 per cm, and no gap is given where it ends well below the cells' lowest transitions. The index is at 633 nm, from ε∞ in a finite field, with that spectrum's dispersion.", "check_against_measurements": {"summary": "Against measurements on dense films and bulk glasses of oxides and oxynitrides, this method's mean error, and its root-mean-square error in a change, were: density 1% low and 5% (45 cases); Young's modulus 18% low and 21% (29 cases); index 1% high and 3% (34 cases); dielectric constant κ 3% low and 37% (76 cases); Tauc gap 13% low and 23% (31 cases, and 1 with no value). Over amorphous materials of all sorts, they were 1% high and 2% for 50 bond lengths, and 1% high and 13% for 53 coordination numbers. No formation energy or thermal conductivity was compared.", "properties": {"density": {"bar": "met", "least_change_taken_as_resolved": "12%"}, "Young's modulus": {"bar": "missed, with an error in a change of 21% (23% among films), against a bar of 11% and 64% for predicting no change", "least_change_taken_as_resolved": "26%"}, "refractive index": {"bar": "missed, with an error in a change of 4.1% among films, against a bar of 3.5% and 19% for predicting no change", "least_change_taken_as_resolved": "7%"}, "dielectric constant κ": {"bar": "missed, with an error in a change of 37% (45% among films), against a bar of 15% and 90% for predicting no change", "least_change_taken_as_resolved": "57%"}, "Tauc gap": {"bar": "missed, with an error in a change of 23%, against a bar of 9% and 39% for predicting no change", "least_change_taken_as_resolved": "26%"}, "mean bond length": {"bar": "missed, with an error in a change of 2.7% among films, against a bar of 2% and 22% for predicting no change", "least_change_taken_as_resolved": "4%"}, "mean coordination number": {"bar": "missed, with an error in a change of 13% (15% among films), against a bar of 10% and 69% for predicting no change", "least_change_taken_as_resolved": "17%"}}}, "atoms_in_the_cell": {"B": 22, "O": 63, "Si": 15}, "density_g_per_cm3": 1.988, "youngs_modulus_gpa": 27.086, "mean_coordination": 3.405, "mean_bond_length_angstrom": 1.486, "formation_energy_ev_per_atom": -2.706, "static_dielectric_constant": 3.474, "refractive_index": 1.456, "tauc_gap_ev": 7.917, "bulk_modulus_gpa": 20.485, "shear_modulus_gpa": 10.584, "electronic_dielectric_constant": 2.099, "hse06_gap_between_levels_at_gamma_ev": 7.632, "failures": [], "structure_from_the_learned_potential": {"cubic_cell_side_angstrom": 11.206, "positions_angstrom": {"B": [[2.018, 10.193, 3.113], [9.183, 8.314, 6.931], [10.846, 3.951, 0.689], [3.639, 1.972, 6.601], [10.321, 6.411, 1.244], [3.947, 7.349, 1.661], [6.502, 4.898, 7.129], [6.161, 10.277, 9.247], [2.585, 7.114, 10.889], [10.364, 1.605, 0.49], [10.861, 6.99, 5.718], [3.14, 10.71, 9.81], [5.753, 3.583, 11.112], [8.569, 6.138, 10.75], [2.44, 9.137, 7.767], [11.145, 4.6, 6.226], [3.673, 10.494, 1.112], [3.045, 6.816, 3.896], [6.097, 10.153, 0.324], [8.377, 1.745, 7.871], [0.643, 2.682, 10.149], [5.948, 1.922, 7.269]], "O": [[8.577, 2.817, 8.688], [7.651, 1.767, 2.001], [3.316, 3.121, 7.262], [6.928, 4.932, 8.41], [1.39, 2.665, 9.015], [9.414, 6.849, 0.321], [5.298, 4.742, 0.457], [1.76, 6.622, 3.522], [7.837, 8.094, 6.92], [8.242, 10.613, 3.033], [2.244, 7.774, 7.743], [7.341, 10.591, 0.633], [5.337, 5.529, 6.818], [6.305, 0.416, 9.569], [7.04, 3.5, 10.663], [5.557, 2.518, 8.457], [8.426, 5.393, 4.216], [2.968, 10.5, 11.152], [6.472, 3.757, 3.348], [0.816, 3.675, 6.668], [5.129, 7.305, 0.986], [6.834, 9.935, 5.321], [1.259, 9.116, 2.796], [9.735, 9.531, 7.191], [1.358, 7.025, 10.244], [6.764, 1.131, 4.31], [2.646, 9.761, 8.971], [3.045, 10.604, 2.314], [4.96, 1.629, 6.381], [7.211, 4.208, 6.172], [3.958, 7.369, 3.021], [3.576, 6.822, 9.951], [2.38, 9.778, 6.574], [4.938, 2.473, 10.96], [2.753, 7.385, 0.996], [3.764, 0.648, 9.349], [7.251, 1.549, 7.09], [10.198, 2.818, 1.125], [9.088, 0.068, 5.318], [1.777, 10.884, 4.257], [10.758, 7.314, 2.15], [0.28, 0.132, 6.404], [7.11, 5.92, 2.012], [9.405, 0.865, 7.795], [11.04, 7.902, 4.716], [9.007, 5.071, 10.003], [8.655, 2.84, 4.364], [0.345, 5.806, 5.749], [3.488, 6.463, 5.136], [2.114, 5.191, 8.327], [9.827, 4.251, 6.258], [5.048, 10.423, 1.156], [7.223, 6.456, 10.735], [6.178, 9.869, 7.95], [2.653, 1.18, 6.142], [5.302, 8.059, 6.218], [9.665, 0.509, 0.916], [5.978, 6.223, 4.368], [5.923, 9.469, 10.317], [0.515, 3.867, 10.839], [9.983, 7.227, 6.732], [10.681, 5.102, 1.372], [0.038, 1.535, 10.632]], "Si": [[1.768, 11.089, 5.844], [1.914, 3.666, 7.843], [6.533, 9.017, 6.615], [8.225, 0.271, 1.653], [6.171, 6.116, 0.707], [5.033, 6.575, 5.622], [7.709, 11.027, 4.523], [7.866, 4.069, 9.394], [6.966, 5.329, 3.487], [5.111, 1.52, 9.652], [2.295, 6.657, 8.909], [7.353, 2.391, 3.474], [0.602, 7.727, 3.279], [9.931, 11.049, 6.661], [8.578, 4.172, 5.284]]}}, "structure_relaxed_by_dft": {"cubic_cell_side_angstrom": 11.167, "positions_angstrom": {"B": [[1.929, 10.247, 3.068], [9.157, 8.268, 6.953], [10.704, 3.951, 0.773], [3.676, 1.849, 6.692], [10.275, 6.43, 1.311], [3.96, 7.39, 1.671], [6.551, 4.86, 7.091], [6.159, 10.279, 9.185], [2.625, 7.208, 10.843], [10.173, 1.618, 0.471], [10.81, 6.863, 5.867], [3.164, 10.694, 9.526], [5.807, 3.619, 11.085], [8.6, 6.189, 10.717], [2.449, 9.052, 7.485], [11.139, 4.467, 6.325], [3.393, 10.401, 0.874], [3.043, 6.751, 3.908], [5.861, 10.06, 0.299], [8.456, 1.763, 7.851], [0.659, 2.682, 10.256], [6.023, 1.92, 7.256]], "O": [[8.652, 2.83, 8.682], [7.415, 1.752, 1.932], [3.339, 3.019, 7.312], [7.029, 4.956, 8.35], [1.521, 2.655, 9.201], [9.437, 6.903, 0.339], [5.339, 4.778, 0.464], [1.747, 6.555, 3.565], [7.811, 8.073, 6.849], [8.16, 10.621, 3.007], [2.321, 7.694, 7.656], [7.081, 10.484, 0.701], [5.361, 5.46, 6.796], [6.391, 0.439, 9.543], [7.096, 3.554, 10.633], [5.66, 2.56, 8.435], [8.452, 5.344, 4.201], [2.826, 10.35, 10.799], [6.414, 3.8, 3.342], [0.813, 3.562, 6.866], [5.152, 7.339, 1.005], [6.726, 9.88, 5.245], [1.23, 9.091, 3.137], [9.724, 9.487, 7.163], [1.409, 7.071, 10.174], [6.656, 1.145, 4.292], [2.78, 9.904, 8.496], [2.61, 10.593, 1.951], [5.005, 1.556, 6.424], [7.23, 4.144, 6.13], [3.947, 7.314, 3.029], [3.64, 6.895, 9.925], [2.202, 9.53, 6.231], [5.008, 2.498, 10.929], [2.776, 7.52, 0.987], [3.864, 0.697, 9.287], [7.327, 1.564, 7.065], [9.98, 2.827, 1.119], [8.973, 0.048, 5.318], [1.937, 11.112, 4.122], [10.75, 7.331, 2.201], [0.259, 0.109, 6.199], [7.135, 5.951, 2.019], [9.478, 0.876, 7.758], [10.91, 7.718, 4.808], [9.055, 5.124, 9.972], [8.595, 2.778, 4.242], [0.376, 5.708, 5.948], [3.508, 6.375, 5.134], [2.24, 5.138, 8.387], [9.85, 4.061, 6.157], [4.756, 10.287, 1.076], [7.247, 6.5, 10.7], [6.228, 9.9, 7.884], [2.712, 0.978, 6.341], [5.249, 8.018, 6.265], [9.419, 0.523, 0.798], [6.033, 6.27, 4.395], [5.754, 9.467, 10.204], [0.484, 3.865, 10.943], [9.947, 7.146, 6.883], [10.531, 5.097, 1.471], [11.142, 1.547, 10.652]], "Si": [[1.77, 11.017, 5.722], [1.986, 3.6, 7.965], [6.499, 8.992, 6.574], [8.025, 0.261, 1.602], [6.202, 6.158, 0.712], [5.04, 6.536, 5.636], [7.608, 11.001, 4.496], [7.935, 4.097, 9.363], [6.98, 5.351, 3.49], [5.201, 1.554, 9.62], [2.375, 6.644, 8.874], [7.232, 2.388, 3.417], [0.575, 7.66, 3.406], [9.902, 10.994, 6.601], [8.579, 4.075, 5.216]]}}, "run_times": ["melt and quench on the learned potential PET-MAD-S 1.6, 4 runs (100 atoms): 7,244 to 7,399 s each on 4 vCPUs (AMD EPYC).", "r²SCAN+rVV10 relaxation in VASP, 6 runs (97 to 100 atoms): 452 to 951 s each on 16 vCPUs (AMD EPYC, Intel Xeon).", "r²SCAN response to a field in VASP, 4 runs (97 to 100 atoms): 725 to 1,238 s each on 16 vCPUs (AMD EPYC, Intel Xeon).", "r²SCAN response to a field in VASP (again, by damped steps, as the Born charges had missed their sum rule), 3 runs (97 to 100 atoms): 1,096 to 2,250 s each on 16 vCPUs (AMD EPYC, Intel Xeon).", "r²SCAN+rVV10 force constants in VASP, 4 runs (97 to 100 atoms): 443 to 661 s each on 16 vCPUs (AMD EPYC, Intel Xeon).", "r²SCAN+rVV10 elastic constants in VASP, 5 runs (97 to 100 atoms): 650 to 1,153 s each on 16 vCPUs (AMD EPYC, Intel Xeon).", "HSE06 levels in VASP, 4 runs (97 to 100 atoms): 75 to 159 s each on 16 vCPUs (AMD EPYC, Intel Xeon).", "r²SCAN optical spectrum in VASP, 4 runs (97 to 100 atoms): 413 to 662 s each on 16 vCPUs (AMD EPYC, Intel Xeon).", "melt and quench on the learned potential PET-MAD-S 1.6 (with VASP's single points, to correct its pressure), 2 runs (97 atoms): 5,304 to 5,675 s each on 4 vCPUs (Intel Xeon).", "r²SCAN+rVV10 elastic constants in VASP, with no result: 656 s on 16 vCPUs (AMD EPYC)."]}